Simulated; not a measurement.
{"formula": "Sc2RhAl", "space_group": "P4/mmm", "property": "relaxed structure and formation energy", "method": {"name": "r²SCAN", "program": "dft", "known_error": "On alloys and other crystals with few anions or none in our tests, it missed measured formation enthalpies by 0.05 eV per atom and volumes by 1.5% on average. Its competing phases and elements may have used any of our builds. Put on one zero, their energies agreed within 0.13 meV per atom in nine of ten, but about one magnetic run in fifty ended in another state."}, "notes": ["A learned potential took the relaxation's first steps, and DFT finished it. No distortion of lower symmetry was looked for, except any that an order of spins or orbitals brings, so the crystal may be unstable against one.", "The hull is built from a list of measured and predicted phases of these elements, in the same method. Most of those were relaxed by a learned potential and then loosely by DFT, which in a few left the potential's cell as it was.", "In our tests the cohesive energies of 22 transition metals missed by 0.4 eV per atom on average, and a compound carries its elements' errors in proportion.", "The states at the Fermi level are averaged over about 0.1 eV.", "The formation energy is relative to hcp Sc (ferromagnetic in r²SCAN, unlike the real metal; the moments lower that metal by about 40 meV per Sc atom), fcc Rh and fcc Al."], "values": {"formation_energy_eV_per_atom": -0.729, "energy_above_hull_meV_per_atom": 65, "cohesive_energy_eV_per_atom": 5.0, "band_gap_eV": 0.0, "states_at_fermi_level_per_eV_per_atom": 0.53, "unenhanced_sommerfeld_coefficient_mJ_per_K2_per_mol_of_atoms": 1.25, "density_g_per_cm3": 5.11, "volume_Å3_per_atom": 17.85, "magnetic_order": "none", "dimensions_of_bonding": 3, "is_polar": false, "nearest_neighbours_Å": {"Sc–Al": 2.85, "Sc–Rh": 2.85}, "neighbours": {"Sc": "4 Rh at 2.85 Å, 4 Al at 2.85 Å and 6 Sc (4 at 3.25 and 2 at 3.38 Å)", "Rh": "8 Sc at 2.85 Å and 4 Al at 3.25 Å", "Al": "8 Sc at 2.85 Å and 4 Rh at 3.25 Å"}, "shortest_distances_of_other_pairs_Å": {"Rh–Rh": 3.38, "Al–Al": 3.38}, "lowest_mixture_of_other_formulas": [{"formula": "Sc4RhAl", "space_group": "F-43m", "share_of_atoms": 0.45, "formation_energy_eV_per_atom": -0.567, "structure_is_from": "Alexandria"}, {"formula": "Sc6Rh5Al7", "space_group": "P6_3/mcm", "share_of_atoms": 0.45, "formation_energy_eV_per_atom": -0.96, "structure_is_by_analogy": true}, {"formula": "ScRh", "space_group": "Pm-3m", "share_of_atoms": 0.1, "formation_energy_eV_per_atom": -1.075, "structure_is_from": "the Materials Project"}], "energy_above_that_mixture_meV_per_atom": 65}, "structure": {"cell": {"a": 4.598, "c": 3.378}, "sites": [["Sc", "2e", 0, 0.5, 0.5], ["Rh", "1a", 0, 0, 0], ["Al", "1c", 0.5, 0.5, 0]], "relaxed_in": "r²SCAN", "before_relaxation": {"source": "a calculated one from the Alexandria database", "space_group": "P4/mmm", "cell": {"a": 4.598, "c": 3.414}, "sites": [["Sc", "2e", 0, 0.5, 0.5], ["Rh", "1a", 0, 0, 0], ["Al", "1c", 0.5, 0.5, 0]]}}, "notes_on_the_results": {"notes": ["Another structure of this formula, one from Alexandria in space group P4/mmm too but with its atoms arranged differently, lies 35 meV per atom below the crystal. That structure has a formation energy of −0.764 eV per atom and 17.9 Å³ per atom, and is listed with 4 atoms in its primitive cell. On its own mesh of k-points, that structure's gap is zero in r²SCAN.", "No lower state came from starting with parallel or opposed spins."]}, "run_times": {"relaxation_and_ground_state": ["The learned potential PET-MAD, first guess at the structure, which DFT may not use (4 atoms): 11 s on 4 vCPUs (Intel Xeon).", "r²SCAN single point, 9 runs: from 7 s (4 atoms, 432 k-points, light settings) to 22 s (8 atoms, 216 k-points, spin-polarised, light settings) on 4 vCPUs (Intel Xeon), summing to 2.1 min.", "r²SCAN relaxation (4 atoms, 504 k-points, 5 steps): 15 s on 4 vCPUs (Intel Xeon).", "r²SCAN relaxation (4 atoms, 2,800 k-points, 5 steps): 9 s on 16 vCPUs (Intel Xeon).", "r²SCAN single point with band energies (4 atoms, 588 k-points, bands at 282 k-points): 15 s on 4 vCPUs (Intel Xeon).", "Together these used 14 vCPU-minutes."]}}